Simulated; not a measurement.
{"formula": "Y3Au2Ga", "space_group": "P4/mmm", "property": "relaxed structure and formation energy", "method": {"name": "r²SCAN", "program": "our DFT code", "known_error": "On alloys and other crystals with few anions or none in our tests, it missed measured formation enthalpies by 0.05 eV per atom and volumes by 1.5% on average. Its competing phases and elements may have used any of our builds. Put on one zero, their energies agreed within 0.13 meV per atom in nine of ten, but about one magnetic run in fifty ended in another state."}, "notes": ["A learned potential took the relaxation's first steps, and DFT finished it. No distortion of lower symmetry was looked for, except any that an order of spins or orbitals brings, so the crystal may be unstable against one.", "The values with spin–orbit coupling rest on a further run, with no atom moved. All the others leave it out. In our tests on six compounds, our DFT code and VASP differed by 0.01 eV per atom on average in the coupling's effect on the formation energy.", "The hull is built from a list of measured and predicted phases of these elements, in the same method. Most of those were relaxed by a learned potential and then loosely by DFT, which in a few left the potential's cell as it was.", "In our tests the cohesive energies of 22 transition metals missed by 0.4 eV per atom on average, and a compound carries its elements' errors in proportion.", "The states at the Fermi level are averaged over about 0.1 eV.", "A label such as Y1 counts that element's sites, in the structure's order.", "The formation energy is relative to hcp Y (ferromagnetic in r²SCAN, unlike the real metal; the moments lower that metal by about 40 meV per Y atom), fcc Au and α-Ga.", "Our list of phases has no other structure of this formula, so none was compared."], "values": {"formation_energy_eV_per_atom": -0.832, "energy_above_hull_meV_per_atom": 61, "cohesive_energy_eV_per_atom": 4.51, "band_gap_eV": 0.0, "states_at_fermi_level_per_eV_per_atom": 0.53, "unenhanced_sommerfeld_coefficient_mJ_per_K2_per_mol_of_atoms": 1.25, "density_g_per_cm3": 8.8, "volume_Å3_per_atom": 22.97, "magnetic_order": "none", "formation_energy_with_spin_orbit_eV_per_atom": -0.849, "band_gap_with_spin_orbit_eV": 0.0, "states_at_fermi_level_with_spin_orbit_per_eV_per_atom": 0.53, "dimensions_of_bonding": 3, "is_polar": false, "nearest_neighbours_Å": {"Y–Au": 3.08, "Y–Ga": 3.1}, "neighbours": {"Y1": "8 Au at 3.12 Å and 6 Y (4 at 3.58 and 2 at 3.59 Å)", "Y2": "4 Au at 3.08 Å, 4 Ga at 3.10 Å and 6 Y (5 at 3.58 and 1 at 3.59 Å)", "Au": "8 Y (4 at 3.08 and 4 at 3.12 Å), 1 Ga at 3.55 Å and 5 Au (4 at 3.58 and 1 at 3.67 Å)", "Ga": "8 Y at 3.10 Å"}, "shortest_distances_of_other_pairs_Å": {"Ga–Ga": 3.58}, "lowest_mixture_of_other_formulas": [{"formula": "YAu", "space_group": "Cmcm", "share_of_atoms": 0.667, "formation_energy_eV_per_atom": -0.957, "structure_is_from": "the Materials Project"}, {"formula": "YGa", "space_group": "Cmcm", "share_of_atoms": 0.333, "formation_energy_eV_per_atom": -0.764, "structure_is_from": "the Materials Project"}], "energy_above_that_mixture_meV_per_atom": 61}, "structure": {"cell": {"a": 3.577, "c": 10.77}, "sites": [["Y", "1a", 0, 0, 0], ["Y", "2g", 0, 0, 0.3337], ["Au", "2h", 0.5, 0.5, 0.1703], ["Ga", "1d", 0.5, 0.5, 0.5]], "relaxed_in": "r²SCAN", "before_relaxation": {"source": "a calculated one from the Alexandria database", "space_group": "P4/mmm", "cell": {"a": 3.584, "c": 10.918}, "sites": [["Y", "1a", 0, 0, 0], ["Y", "2g", 0, 0, 0.3339], ["Au", "2h", 0.5, 0.5, 0.1699], ["Ga", "1d", 0.5, 0.5, 0.5]]}}, "notes_on_the_results": {"notes": ["No lower state came from starting with parallel spins."]}, "run_times": {"relaxation_and_ground_state": ["The learned potential PET-MAD, first guess at the structure, which DFT may not use (6 atoms): 15 s on 4 vCPUs (Intel Xeon).", "Our DFT code, r²SCAN single point, 5 runs (6 atoms): from 7 s (256 k-points, light settings) to 15 s (256 k-points, spin-polarised, light settings) on 4 vCPUs (AMD EPYC), summing to 62 s.", "Our DFT code, r²SCAN relaxation (6 atoms, 288 k-points, 5 steps): 14 s on 4 vCPUs (AMD EPYC).", "Our DFT code, r²SCAN single point with band energies (6 atoms, 324 k-points, bands at 170 k-points): 17 s on 4 vCPUs (AMD EPYC).", "Our DFT code, r²SCAN single point with density of states (6 atoms, 128 k-points, 1,024-point k-mesh for the density of states): 13 s on 4 vCPUs (AMD EPYC).", "Our DFT code, r²SCAN+SOC single point with density of states (6 atoms, 128 k-points, 1,024-point k-mesh for the density of states): 14 s on 16 vCPUs (AMD EPYC).", "Together these used 12 vCPU-minutes."]}}